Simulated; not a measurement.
{"formula": "Fe2Ga3", "space_group": "P-3m1", "property": "surface energy and work function", "of": {"face": "(1 0 -1 0)", "termination": "half a plane of Ga, with FeGa at 1.20 Å beneath it as cut"}, "method": {"name": "r²SCAN on a slab", "program": "dft", "known_error": "In our r²SCAN tests on four faces of Fe and Ni, work functions were 0.25 to 1.0 eV too low, and Fe's mean surface energy matched measurement; other magnets' are untested."}, "notes": ["The slab was started in the crystal's magnetic order, and no other was tried at the face.", "The surface stress is rough: in our test on one face of a metal, it went from 0.8 to 1.9 N/m with the mesh and the thickness.", "The moments are sizes, for each element's outermost atoms, however deep those lie. Each is within a sphere whose radius is about 0.4 of its atom's shortest bond, so a change in that bond at the face changes the value by that alone.", "The cut leaves half of one plane on each side, and a face that ends in a whole plane can have very different values.", "The cut breaks 24.4 Fe–Ga (2.45 to 2.77 Å), 19.5 Ga–Ga (2.65 to 3.06 Å) and 4.9 Fe–Fe (2.61 Å) bonds per nm², for the two new faces together.", "The slab is bare and stoichiometric. A learned potential (PET-OMat) chose its cut and starting positions, from which r²SCAN relaxed it. A reconstruction may have been missed, and no other thickness was tried.", "The remaining notes are on the crystal's structure and ground state.", "r²SCAN puts the magnetic metals Cr, Fe and Co too low in energy beside many of their compounds, so one that has been made can seem unstable, most of all where that element is among its competing phases.", "r²SCAN can give a metal moments that are too large, or that the real one lacks, and can choose the wrong order."], "caution": "The crystal's structure or ground state is in some doubt; see the notes after the results.", "structure": {"cell": {"a": 4.147, "c": 4.938}, "sites": [["Fe", "2d", "1/3", "2/3", 0.1043], ["Ga", "1a", 0, 0, 0], ["Ga", "2d", "1/3", "2/3", 0.6142]], "relaxed_in": "r²SCAN", "starting_structure": "a calculated one from the Alexandria database", "slab": {"atoms": 30, "thickness_A": 10.8, "surface_cell": {"a": 4.15, "b": 9.88, "gamma": 90.0}}}, "values": {"surface_energy_J_per_m2": 1.43, "work_function_eV": 4.35, "tensile_surface_stress_averaged_over_directions_N_per_m": 1.1, "outer_atoms_move_out_from_slab_middle_A": {"Ga": 0.01}, "moment_within_spheres_of_topmost_atoms_μB": {"Fe": {"least": 2.09, "greatest": 2.73}}, "their_moment_within_spheres_in_the_crystal_μB": {"Fe": 2.44}}, "ground_state": {"method": "r²SCAN", "program": "dft", "energy_above_hull_meV_per_atom": 9, "magnetic_order": "antiferromagnetic", "kind_of_order_is_decided_in_this_method": false}, "notes_on_the_results": {"notes": ["Another cut of this face gives 1.45 J/m², as the mean of its two sides.", "The remaining notes are on the crystal's structure and ground state.", "The magnetic order is undecided, since the lowest states are too close to rank with confidence."]}, "run_times": {"this_property": ["The learned potential PET-OMat, first guess at the structure, which DFT may not use (10 atoms): 6 s on 4 vCPUs (AMD EPYC).", "The learned potential PET-OMat, screening and relaxations of candidate slabs, 3 runs (at most 96 atoms): from 70 s (1 face) to 6.3 min (12 faces) on 16 vCPUs (AMD EPYC), summing to 8.9 min.", "r²SCAN relaxation in a fixed cell, 4 runs (spin-polarised, cell with vacuum): from 6 s (30 atoms, 36 k-points, 5 steps) to 14 s (40 atoms, 54 k-points, 7 steps) on one H100 GPU, summing to 33 s.", "r²SCAN single point, 3 runs (spin-polarised, cell with vacuum): from 1.8 min (50 atoms, 48 k-points) to 4.0 min (40 atoms, 112 k-points) on 16 vCPUs, summing to 8.2 min.", "r²SCAN single point, 2 runs (10 atoms, spin-polarised): 1.7 min (1,536 k-points) and 2.0 min (1,596 k-points) on 4 vCPUs (Intel Xeon 6975P-C).", "r²SCAN single point, 2 runs (spin-polarised): 5 s (20 atoms, 784 k-points) and 7 s (30 atoms, 84 k-points, cell with vacuum) on one H100 GPU.", "Together these used 4.8 vCPU-hours and 45 s of an H100.", "These runs were for 4 cuts of its faces together."]}}